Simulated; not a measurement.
{"formula": "MgAgZn", "space_group": "Immm", "property": "optical response and colour of a metal", "method": {"name": "r²SCAN", "program": "dft", "known_error": "In our tests on 21 metals, its reflectance near 633 nm missed the measured one by 4 percentage points in the median, but by 19 to 28 in copper, TiN and AuAl₂, and in an earlier test by 38 in VN."}, "notes": ["The spectrum is that of independent particles, without local fields or spin–orbit coupling. The free electrons' damping isn't calculated, but taken as 0.1 eV. The transitions between bands are smeared by 0.1 eV, and their lifetimes, which would smooth peaks and dips, are left out.", "A reflectance is a flat surface's at normal incidence, and the colour is that of its mirror reflection in daylight. They and ε are means over polarisations. The film is free-standing and has that mean ε, and the sunlight is AM1.5G. The sphere is far smaller than the wavelength, and a value for a range is a mean over photon energy. The dip is the lowest clear local minimum from 390 to 750 nm, and its place is only rough.", "r²SCAN puts the filled d bands of Ag too high, so any transitions from them begin too low, in a true metal by some tenths of an eV.", "The lowest plasmon is taken as the first energy at which ε₁ rises through zero with an ε₂ under 2, or under 5 if that zero is sharp. The strongest peak of energy loss can lie far higher. Over 8 eV ε₁ often grazes zero, so the plasmon can be many eV wide, and another zero could have counted. Its energy hasn't been tested against measurement."], "values": {"unscreened_plasma_energy_of_free_electrons_eV": 7.5, "least_unscreened_plasma_energy_over_polarisations_eV": 7.23, "polarisation_of_plasmon_and_onset": "none, as they are those of the mean ε", "lowest_plasmon_eV": 9.3, "interband_onset_eV": null, "reflectance_percent": {"450 nm": 74, "550 nm": 70, "633 nm": 69, "650 nm": 71}, "permittivity_at_633_nm": {"ε1": -15, "ε2": 14}, "dip_in_reflectance": {"wavelength_nm": 620, "reflectance_percent": 69}, "interband_ε2": {"0.5 eV": 69, "0.75 eV": 59, "1 eV": 49, "1.25 eV": 28, "1.5 eV": 17, "2 eV": 14, "3 eV": 8.7, "5 eV": 2.0}, "plasmonic_quality_−ε1/ε2_at_633_nm": 1.1, "colour_CIELAB": {"L*": 87, "a*": 1, "b*": -3, "C*": 3}, "sunlight_absorbed_by_an_opaque_piece_percent": 20, "daylight_through_a_10_nm_film_percent": 23, "width_of_hyperbolic_range_eV": 0.0, "absorption_of_a_small_sphere_in_water_um2_per_um3": {"400 to 700 nm": 11, "700 to 1350 nm": 2.1}, "mean_interband_ε2_from_800_to_2500_nm": 43}, "structure": {"cell": {"a": 4.504, "b": 5.822, "c": 7.88}, "sites": [["Mg", "4g", 0, 0.2512, 0], ["Ag", "4i", 0, 0, 0.3253], ["Zn", "4j", 0.5, 0, 0.1601]], "relaxed_in": "r²SCAN", "starting_structure": "a guess, made by putting other elements into another crystal's structure, and relaxing or resizing it with learned potentials"}, "ground_state": {"method": "r²SCAN", "program": "dft", "energy_above_hull_meV_per_atom": 52, "magnetic_order": "none"}, "notes_on_the_results": {"notes": ["The free electrons' plasma energy is 7.50 eV (7.9 along a, 7.2 along b and 7.3 along c). With the transitions between bands, the lowest plasmon lies at 9.30 eV, where the mean ε₁ rises through zero and ε₂, with the free electrons' part, is 1.3.", "The mean ε₂ of the transitions between bands is already over 1 at 0.3 eV, the lowest energy that is looked at, so no onset is given. A clear window, in which it stays under 1 just above the plasmon, is looked for only where the plasmon lies under 5 eV.", "At 633 nm, by axis, ε is −7.7 + 13i along a, −32 + 14i along b and −6.7 + 15i along c. Depending on the polarisation, it reflects 61% along a, 87% along b and 60% along c, a contrast of 28 points by the unrounded values.", "Between 0.5 and 5 eV, a small sphere of it in water absorbs with its most prominent peak at 4.88 eV, where its cross-section for each volume is 269 μm² per μm³ and ε is −3.6 + 1.8i for the polarisation that absorbs most. The sphere's plasmon needs ε₁ near −3.5 and a small ε₂.", "The remaining notes are on the crystal's structure and ground state.", "The crystal lies 52 meV per atom above another structure of this formula, one built by analogy with a form of MgCuZn, in space group Imma."]}, "run_times": {"this_property": ["r²SCAN single point with independent-particle optics (6 atoms, 600 k-points, 75 bands, k·p interpolation between the k-points): 72 s on 4 vCPUs (Intel Xeon)."]}}